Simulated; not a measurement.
{"property": "capture of carriers at a defect's level", "host": "β-Si₃N₄", "formula": "Si3N4", "space_group": "P6_3/m", "defect": "Al on a site of Si next to Mg on a site of Si", "symbol": "Al_Si–Mg_Si", "level": "(-1/-2)", "series": ["Capture at the levels of Al_Si–Mg_Si in β-Si₃N₄", "Capture at the (-1/-2) level of Al_Si in β-Si₃N₄, alone and with a neighbouring defect", "Capture at the (-1/-2) level of Mg_Si in β-Si₃N₄, alone and with a neighbouring defect"], "method": "Every value is calculated by DFT, and not measured, in our plane-wave PAW DFT code. Each is under its method's name: the screened hybrid HSE06; DD-r²SCAN, which is r²SCAN with a share of 1/ε∞ = 0.248 of unscreened exact exchange; the middle-range hybrid HISS; or plain r²SCAN, whose gap is too narrow. The cell has 168 sites, on r²SCAN's lattice, with one mean-value k-point and smooth cutoffs centred on 480 eV (HSE06 and HISS) and 510 eV (DD-r²SCAN and r²SCAN). Each charge's start came from a search of many sites, shapes and spins in r²SCAN and HSE06, on an earlier build. HSE06 relaxed those starts. To find two states that a downhill path joins, one charge's structure is then given the other charge and relaxed. Each method relaxed both states at those spins, and followed each along the line through the minima, with closed shells kept unpolarised. Lower electronic states were searched for at both minima's structures, and not at the other points. The points take a looser SCF tolerance than the default, which moved a test's energy by under 0.2 meV. Where the carrier leaves its orbital on the defect, the difference of the two curves is extended as a straight line. Levels have Kumagai and Oba's correction (Phys. Rev. B 89, 195205), and count from that method's own band edges. The ions beyond the cell are added, as a second vibration that a point charge displaces, to the relaxation energies, Huang–Rhys factors, light, barriers and cross-sections. Cross-sections follow Alkauskas, Yan and Van de Walle (Phys. Rev. B 90, 075202), on each method's anharmonic curves. All take HSE06's electron–phonon coupling with the bands within 26 meV of the edge, uncorrected for the cell's charge, and a point charge's Sommerfeld factor at HSE06's harmonic mean mass. That analysis is by our own code. There is no spin–orbit coupling, dispersion term, vibrational entropy or narrowing of the gap by vibrations.", "lab_check": {"result": "This kind missed most of the marks that were set before it was compared with measurements. Only its levels passed. The figures are HSE06's, mostly for Si, Ge and GaN, and no gate oxide or silicon nitride was checked.", "levels": "Passed in HSE06 and DD-r²SCAN, and missed in the other two. 55 of 57 were found, and missed by 0.13 eV on average (10% of the gap), and by up to 0.67. DD-r²SCAN's missed by 0.13, HISS's by 0.18 and r²SCAN's by 0.28. Differences within a host missed by 0.14 eV, which is 90% of their mean size, though those over 0.2 eV had the right sign in 93% of pairs. The only three in oxides (Ga₂O₃ and ZnO) were all about 0.4 eV too shallow (34 to 71% of their depth). HSE06's gaps of GaN and AlN are 8% too narrow, and the other hybrids' 5 to 16% too wide. Oxides' gaps may be further off.", "relaxation_energies": "Missed. 20 were too large by 0.17 eV on average (53% of the measured mean), as an offset and not a factor, and the other hybrids' were larger still. In GaN about 0.07 eV of that comes from how the measured ones are defined. Changes within a host were good to 28%, and those over 0.1 eV had the right sign in 96% of pairs. Ten phonon energies were 37% too low, largely as they leave out the ions beyond the cell.", "light": "Missed. All 16 energies were too low, by 0.45 eV on average (17%; DD-r²SCAN's missed by 12% and HISS's by 11%) and by up to 1.3 in ZnO, though changes over 0.2 eV within a host all had the right sign. Ten widths in GaN were within 11% on average, but their order was unreliable.", "cross_sections": "Missed badly. 30 of 44 got a value. The 16 that release under three times their relaxation energy were off by a median factor of 10, and by up to 10⁵. The other 14 were off by a median factor of about 6,000, and by up to 10¹⁰ or more, nearly all too low, as were all 7 at attractive centres.", "barriers": "Missed. The cross-sections' own had a value for only 11, which missed by 0.02 eV on average, or as much as their size. Of the 16 classical barriers on the curves, 8 were under 0.1 eV, and the rest were 0.12 to 2.3 eV. So a high barrier or a small cross-section here doesn't show that the real capture is slow."}, "known_error": "A random sample, of 69 levels of 25 defects, was repeated in HSE06 in a cell about twice as large, at one k-point. In gaps over 2 eV the levels moved by 0.3% of the gap on average, the relaxation energies by 1.5% of their mean and the barriers by 5% of theirs. In narrower gaps those were 1.3%, 7% and 27%, the last mostly in a few cases. Cross-sections typically moved under twofold, but at worst by over 10⁵ (in Ge). By the later, fuller set of those repeats, about one in nine distances between the minima, and one in seven Huang–Rhys factors, moved by 10% or more. Searching 26 crossings in all coordinates changed their barriers by about 20% of their mean, and lowered 5 by over 0.1 eV. In a small cell, VASP's HSE06 repeated 172 sums of the two relaxation energies to 0.3% of their mean in the wider gaps, and to 0.5% in the narrower. In one more it ended in another electronic state, and was 55% higher. A barrier that rests on an extended curve is rough. Searching 61 defects again, with three times the random moves, found a lower state at 7 of their 183 stable charges (4%).", "definitions": "Q is the mass-weighted distance along the straight line from the higher charge's minimum (x = 0) to the lower's (x = 1). A charge's relaxation energy is its energy at the other's structure above its own minimum. Its phonon energy is from the cell's curvature along Q about that minimum, and its Huang–Rhys factor counts the phonons in its relaxation. A barrier on the curves is the least classical energy at which the two states meet, with the carrier at its band's edge. Tunnelling or a crossing off the line can make a real activation energy far lower, and a repulsive centre's field adds to it. Marcus's is (released − λ)²/4λ, for the mean relaxation energy λ, where the two are within twofold. A capture is inverted if it releases more than the final charge's relaxation energy. Light's energies are vertical ones, between the level and that band's edge. They're given where they lie in the gap and both charges keep the carrier on the defect, and don't show that it glows. A width is at half height, for a Gaussian. It takes one vibration along the line for all those in the cell, and so is narrower than they would give wherever soft and stiff ones both take part. A cross-section is for direct capture by many phonons alone, into one final structure, and is the coefficient over √(3kT/m), with the density-of-states mass. It leaves out capture through excited or hydrogen-like states, other vibrations, Auger capture and light, so a real one can be far larger. The carrier is taken to be in its band, though many oxides trap holes by themselves. A host's atom between the sites, with an empty site beside it, has sometimes just swung aside by about 1 Å, with its bonds whole. A small v is a vacancy.", "notes_with_values_in_HSE06_unless_they_name_another_method": ["Some of these results are doubtful; see the notes after them."], "band_gap_eV": {"HSE06": 5.77, "DD-r²SCAN": 6.95, "HISS": 6.62, "r²SCAN": 4.99}, "level_above_valence_band_eV": {"HSE06": 1.37, "DD-r²SCAN": 1.56, "HISS": 1.64, "r²SCAN": 0.53}, "distance_between_the_minima_u½Å": {"HSE06": 4.13, "DD-r²SCAN": 4.09, "HISS": 4.17, "r²SCAN": 4.02}, "longest_move_of_an_atom_Å": {"HSE06": 0.79, "DD-r²SCAN": 0.78, "HISS": 0.79, "r²SCAN": 0.77}, "part_of_each_relaxation_energy_from_ions_beyond_the_cell_eV": 0.21, "states": [{"charge": -1, "net_spin_μB": 0, "structure_in_HSE06": "One Al lies on a 4-fold site of Si, with 4 N at 1.80 to 1.94 Å. One Mg lies on a 4-fold site of Si, with 4 N at 1.93 to 2.08 Å. Those two atoms are 3.06 Å apart. Of the host's other atoms, these have drawn together: N–N from 2.91 to 1.57 Å.", "relaxation_energy_eV": {"HSE06": 1.51, "DD-r²SCAN": 1.6, "HISS": 2.0, "r²SCAN": 0.58}, "phonon_energy_meV": {"HSE06": 88, "DD-r²SCAN": 85, "HISS": 93, "r²SCAN": 76}, "Huang_Rhys_factor": {"HSE06": 16.0, "DD-r²SCAN": 18.0, "HISS": 21.0, "r²SCAN": 6.5}}, {"charge": -2, "net_spin_μB": 1, "structure_in_HSE06": "One Al lies on a 4-fold site of Si, with 4 N at 1.82 to 1.83 Å. One Mg lies on a 4-fold site of Si, with 4 N at 1.93 to 1.98 Å. Those two atoms are 3.13 Å apart.", "relaxation_energy_eV": {"HSE06": 3.87, "DD-r²SCAN": 4.21, "HISS": 4.43, "r²SCAN": 3.75}, "phonon_energy_meV": {"HSE06": 37, "DD-r²SCAN": 39, "HISS": 40, "r²SCAN": 36}, "Huang_Rhys_factor": {"HSE06": 100.0, "DD-r²SCAN": 100.0, "HISS": 110.0, "r²SCAN": 100.0}}], "electron_capture": {"reaction": "Al_Si–Mg_Si(-1) + e⁻ → Al_Si–Mg_Si(-2)", "centre": "repulsive", "energy_released_eV": {"HSE06": 4.4, "DD-r²SCAN": 5.39, "HISS": 4.99, "r²SCAN": 4.46}, "barrier_on_the_curves_eV": {"HSE06": 0.07, "HISS": 0.08, "r²SCAN": 0.09}, "emitted_light_eV": {"HSE06": 0.53, "DD-r²SCAN": 1.18, "HISS": 0.56, "r²SCAN": 0.71}, "its_width_at_0_K_eV": {"DD-r²SCAN": 0.88}, "doubts_on_the_cross_section": "In HSE06, DD-r²SCAN, HISS and r²SCAN the curves cross close to the minimum at which the coupling was taken, where a coupling that is linear in the move vanishes, so the cross-section may be off tenfold or more, mostly by being too small.", "direct_multiphonon_cross_section_at_300_K_cm²": {"HSE06": 1.2e-19, "DD-r²SCAN": 7.4e-21, "HISS": 1.1e-19, "r²SCAN": 1.1e-19}, "its_range_among_the_hybrids_in_decades": 1.2, "in_HSE06": {"coupling_eV_per_u½Å": 0.055, "coupling_taken_at": "Al_Si–Mg_Si(-1)", "Sommerfeld_factor_at_300_K": 0.0019, "coefficient_at_300_K_cm³_per_s": 1.7e-12, "cross_section_cm²": {"150 K": 1.8e-20, "450 K": 3.3e-19}, "its_activation_energy_near_300_K_eV": 0.07}}, "hole_capture": {"reaction": "Al_Si–Mg_Si(-2) + h⁺ → Al_Si–Mg_Si(-1)", "centre": "attractive", "energy_released_eV": {"HSE06": 1.37, "DD-r²SCAN": 1.56, "HISS": 1.64, "r²SCAN": 0.53}, "barrier_rests_on_an_extended_curve_in": "r²SCAN", "barrier_on_the_curves_eV": {"HSE06": 0.02, "DD-r²SCAN": 0.0, "r²SCAN": "0.0 to 0.1, by where the extension begins"}, "absorbed_light_that_frees_the_carrier_eV": {"HSE06": 5.24, "DD-r²SCAN": 5.77, "HISS": 6.07, "r²SCAN": 4.28}, "doubts_on_the_cross_section": "A value over 4.2e-14 cm² passes what s-wave scattering allows at 300 K, so it only shows that the capture is very fast.", "direct_multiphonon_cross_section_at_300_K_cm²": {"HSE06": 9.4e-13, "DD-r²SCAN": 5.1e-13, "HISS": 8.6e-14}, "its_range_among_the_hybrids_in_decades": 1.0, "in_HSE06": {"coupling_eV_per_u½Å": 0.025, "coupling_taken_at": "Al_Si–Mg_Si(-1)", "Sommerfeld_factor_at_300_K": 41.0, "coefficient_at_300_K_cm³_per_s": 1.1e-05, "cross_section_cm²": {"150 K": 2.1e-12, "450 K": 5.8e-13}, "its_activation_energy_near_300_K_eV": -0.03}}, "agreement_between_methods": {"the_level_lies": {"in the gap's lower half": "HSE06, DD-r²SCAN, HISS and r²SCAN"}, "the_lower_barrier_on_the_curves_is": {"the hole's": "HSE06 and DD-r²SCAN", "neither, within 0.05 eV or both too high": "HISS"}, "the_electron's_capture_is": {"inverted": "HSE06, DD-r²SCAN, HISS and r²SCAN"}, "the_hole's_capture_is": {"not inverted": "HSE06, DD-r²SCAN, HISS and r²SCAN"}, "range_of_λ_among_the_hybrids_as_percent_of_its_mean": 18}, "atoms_in_HSE06": {"orbital_that_takes_the_carrier": "By Löwdin's projections at x = 0.43 and one k-point, which can make like atoms differ, it has 49% on N6 (mostly p) and 31% on N8 (mostly p), and 4% on the half of the atoms that is furthest from the defect.", "bonds_and_near_distances_that_change_most_Å_from_-1_to_-2": ["N6–N8 1.568 → 2.867", "Si2–N8 1.961 → 1.763", "Si1–N8 1.926 → 1.748", "Si4–N8 1.865 → 1.731", "N6–Al1 1.942 → 1.831", "Si3–N6 1.797 → 1.695"], "columns": "atom | place at x = 0, in Å from the defect's middle | move to x = 1, in Å | moments at x = 0 and 1, in μB | Bader charges likewise", "nearest_atoms": ["Al1 | -0.57 1.42 0.04 | -0.01 0.01 -0.07 | 0.00 0.03 | 2.50 2.51", "Mg1 | 0.57 -1.42 -0.04 | 0.00 -0.07 0.01 | 0.00 0.02 | 1.70 1.70", "N1 | -0.68 2.44 1.52 | 0.12 -0.07 0.00 | 0.00 0.01 | -2.41 -2.41", "N2 | -1.96 0.24 -0.04 | -0.04 0.03 0.00 | 0.00 0.00 | -2.41 -2.41", "N3 | -0.50 2.34 -1.53 | -0.07 0.04 -0.05 | 0.00 0.01 | -2.40 -2.40", "N4 | -0.30 -1.94 -1.68 | 0.00 -0.01 -0.01 | 0.00 0.00 | -2.39 -2.39", "N5 | -0.30 -2.01 1.57 | 0.00 0.06 0.05 | 0.00 0.00 | -2.38 -2.39", "N6 | 0.96 0.46 0.76 | 0.01 0.00 -0.79 | 0.00 0.68 | -1.57 -1.75", "N7 | 2.37 -2.15 -0.04 | 0.00 -0.04 0.01 | 0.00 0.00 | -2.38 -2.38", "Si1 | -0.62 1.43 2.83 | 0.07 -0.07 0.05 | 0.00 0.01 | 3.15 3.19", "Si2 | 0.63 -1.53 2.81 | -0.01 0.09 0.08 | 0.00 0.00 | 3.15 3.19", "N8 | 0.90 0.35 2.32 | -0.05 -0.05 0.51 | 0.00 0.05 | -1.66 -2.36", "Si3 | 2.53 1.04 0.10 | 0.03 0.02 -0.13 | 0.00 0.06 | 3.17 3.19", "N9 | 0.84 0.29 -2.85 | 0.01 0.02 -0.05 | 0.00 0.05 | -2.39 -2.36", "N10 | 3.46 0.63 1.47 | -0.13 -0.06 -0.04 | 0.00 0.01 | -2.40 -2.39", "Si4 | 2.55 1.05 2.84 | -0.11 -0.06 0.02 | 0.00 0.01 | 3.16 3.18"]}, "curves_in_HSE06": {"columns": "x | Q in u½Å | the cell's energy in eV above its own minimum, of Al_Si–Mg_Si(-1) | of Al_Si–Mg_Si(-2). Brackets mark a point that the curve leaves out, as one charge's electrons are changing their state there or before it, and a dash one that wasn't obtained.", "points": ["-0.30 | -1.26 | 2.680 | (7.164)", "-0.25 | -1.01 | 1.459 | (5.972)", "-0.18 | -0.73 | 0.623 | 5.076", "-0.14 | -0.57 | 0.336 | 4.700", "0.00 | 0.00 | 0.000 | 3.661", "0.14 | 0.59 | 0.182 | 2.538", "0.29 | 1.18 | 0.528 | 1.581", "0.43 | 1.77 | 0.867 | 0.919", "0.57 | 2.36 | 1.109 | 0.488", "0.71 | 2.95 | 1.227 | 0.213", "0.86 | 3.54 | 1.275 | 0.054", "1.00 | 4.13 | 1.307 | 0.000", "1.23 | 5.09 | (1.449) | 0.152", "1.46 | 6.02 | (1.805) | 0.615", "1.68 | 6.94 | (2.399) | 1.414", "1.91 | 7.88 | (3.226) | 2.615"]}, "host_crystal": {"primitive_cell_Å": ["0.0000 0.0000 -2.9061", "3.8027 -6.5865 0.0000", "-7.6055 0.0000 0.0000"], "supercell_matrix": [[0, 2, 1], [0, 1, -1], [-4, -1, 0]], "nearest_image_Å": 13.2, "means_over_directions_in_r²SCAN": {"optical_permittivity": 4.02, "static_permittivity": 7.75, "mean_longitudinal_optical_phonon_meV": 130}, "masses_of_one_band_and_valley_in_HSE06": {"electron": {"density_of_states": 0.71, "harmonic_mean": 0.47}, "hole": {"density_of_states": 1.0, "harmonic_mean": 0.96}}}, "notes_on_the_results": {"notes_with_values_in_HSE06_unless_they_name_another_method": ["In r²SCAN the search's lowest Al_Si–Mg_Si(-1) had a net spin of 2 μB, but that method's values here are at HSE06's spin.", "At the other charge's structure Al_Si–Mg_Si(-1) has a lower electronic state than the one whose values are given: by 0.69 eV in HSE06 (net spin 2 μB), 0.91 eV in DD-r²SCAN (net spin 2 μB), 0.94 eV in HISS (net spin 2 μB) and 0.49 eV in r²SCAN (net spin 2 μB).", "In the search for starts this pair at -2 lay above its separated parts at every Fermi level, so there it isn't bound, and would last only while they can't move.", "In HSE06, DD-r²SCAN and HISS an atom moves by over 0.6 Å, so one straight vibration describes the change only roughly.", "In r²SCAN the relaxation energy of Al_Si–Mg_Si(-1) is from a calculated point that the curves leave out, where the carrier has partly spread. The extended curve passes above it, at 0.74 eV, since the spreading lowers that point and the extension can overshoot.", "In r²SCAN a curve has a hump between the minima, so the straight line is a poor path, and its barriers, phonon energies and cross-sections may be far off."]}, "run_times": ["HSE06 relaxation and search for lower electronic states in our DFT code, 3 runs (168 atoms): 23 to 25 s each on one H100.", "HSE06 in our DFT code: both charges' relaxations, the points of both curves, and the searches for lower electronic states (168 atoms): 153 s on one H100.", "HSE06 relaxation of the perfect supercell, and band edges in the primitive cell, in our DFT code (168 atoms): 27 s on one H200.", "HSE06 electron–phonon couplings with the band edges in our DFT code (168 atoms): 46 s on one H100.", "DD-r²SCAN in our DFT code: both charges' relaxations, the points of both curves, and the searches for lower electronic states (168 atoms): 237 s on one H100.", "DD-r²SCAN relaxation of the perfect supercell, and band edges in the primitive cell, in our DFT code (168 atoms): 17 s on one H200.", "HISS in our DFT code: both charges' relaxations, the points of both curves, and the searches for lower electronic states (168 atoms): 235 s on one H100.", "HISS relaxation of the perfect supercell, and band edges in the primitive cell, in our DFT code (168 atoms): 37 s on one H200.", "r²SCAN in our DFT code: both charges' relaxations, the points of both curves, and the searches for lower electronic states (168 atoms): 711 s on 32 vCPUs (AMD EPYC 9755).", "r²SCAN relaxation of the perfect supercell, and band edges in the primitive cell, in our DFT code (168 atoms): 12 s on 32 vCPUs (AMD EPYC)."]}